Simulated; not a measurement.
{"formula": "FeGe", "space_group": "P2_12_12_1", "property": "the elastic constants, and the bulk, shear and Young's moduli, in a hybrid", "method": {"name": "small strains in a hybrid, starting from the crystal as relaxed in r²SCANh", "program": "dft", "run_in": "r²SCANh", "by_quantity": ["elastic constant C₁₁, elastic constant C₁₂, elastic constant C₁₃, elastic constant C₃₃, elastic constant C₄₄, elastic constant C₆₆: r²SCANh; in the listed cell's axes, as a mean over any domains of the calculated P2_12_12_1 structure"], "in_general": "The crystal is strained slightly along each independent direction, in the hybrid that relaxed it and its own magnetic order. Each cell's atoms are relaxed on a coarse k-mesh, and r²SCAN's change of stress on a fine one corrects for that, except in a magnetic or correlated insulator, or where a strain nearly closes r²SCAN's gap. The moduli are Hill's means at 0 K. The DFT code relaxes the crystal and each strained cell's atoms, and gives the stresses. Our own scripts combine them and fit the constants.", "caveats": ["Those differ slightly, which adds to the error of any difference between the runs, and can by itself fail a check."]}, "caution": "Some of these results are doubtful; see the notes after them.", "structure": {"cell": {"a": 4.694, "b": 4.782, "c": 4.844}, "sites": [["Fe", "4a", 0.1109, 0.1306, 0.0992], ["Ge", "4a", 0.086, 0.6115, 0.9153]], "relaxed_in": "r²SCANh", "starting_structure": "a measured one from the Crystallography Open Database"}, "values": {"bulk_modulus_in_GPa": 104, "shear_modulus_in_GPa": 57, "Young's_modulus_in_GPa": 145}, "notes_on_the_results": {"notes": ["The DFT code strained the relaxed crystal in r²SCANh. Its largest moment is 2.72 μB. Its stresses are corrected for a coarse k-mesh by runs of r²SCAN. r²SCAN has next to no gap there, so a second coarse mesh checks that correction. With unscreened exchange a metal's shear constants may be further off. HSE06 is poor for d metals. In a magnetic alloy or element, r²SCANh has several states of the d orbitals, and one of lower symmetry may lie below this one. In our tests in HSE06 one did in four of eight such metals, by 0.04 to 0.21 eV per atom.", "Elastic constants in GPa (atoms relaxed under strains of about 2%, x along a and y in the plane of a and b): C₁₁ = 157, C₁₂ = 79.9, C₁₃ = 68.1, C₂₂ = 189, C₂₃ = 59.7, C₃₃ = 173, C₄₄ = 75.0, C₅₅ = 61.3, C₆₆ = 51.4.", "A polycrystal, by Hill's mean: bulk modulus 104 GPa, shear modulus 57.3 GPa, Young's modulus 145 GPa, Poisson's ratio 0.27.", "With 125 k-points on the coarse mesh in place of 54, the bulk and shear moduli are 106 and 59.6 GPa, and single strains' stiffnesses move by up to 9%.", "Held at r²SCANh's lattice and not its own, and with its atoms relaxed, r²SCAN gives a bulk modulus of 93.4 GPa and a shear modulus of 57.8 GPa."], "on_the_method": {"caveats": ["The DFT code strained the relaxed crystal in r²SCANh. Its largest moment is 2.72 μB. Its stresses are corrected for a coarse k-mesh by runs of r²SCAN.", "With 125 k-points on the coarse mesh in place of 54, the bulk and shear moduli are 106 and 59.6 GPa, and single strains' stiffnesses move by up to 9%.", "r²SCAN has next to no gap there, so a second coarse mesh checks that correction. With unscreened exchange a metal's shear constants may be further off. HSE06 is poor for d metals. In a magnetic alloy or element, r²SCANh has several states of the d orbitals, and one of lower symmetry may lie below this one. In our tests in HSE06 one did in four of eight such metals, by 0.04 to 0.21 eV per atom."]}}, "run_times": {"this_calculation": ["r²SCAN relaxation in a fixed cell for the elastic constants, 7 runs (8 atoms, 2,940 k-points, spin-polarised): from 10 min to 48 min (both of those: 5 steps) on 16 vCPUs, summing to 3.1 h.", "r²SCANh relaxation in a fixed cell for the elastic constants, 7 runs (8 atoms, 54 k-points, spin-polarised): from 3.2 min (3 steps) to 8.9 min (5 steps) on 16 vCPUs (AMD EPYC), summing to 37 min.", "r²SCAN single point for the elastic constants, 13 runs (8 atoms, spin-polarised): from 10 s (54 k-points) to 30 s (5×5×5 k-mesh) on 4 vCPUs (AMD EPYC), summing to 4.2 min.", "r²SCAN single point for the elastic constants, 7 runs (8 atoms, 2,940 k-points, spin-polarised): 2.5 to 9.9 min each on 16 vCPUs, summing to 44 min.", "r²SCANh single point for the elastic constants, 6 runs (8 atoms, 5×5×5 k-mesh, spin-polarised): 3.6 to 7.5 min each on 16 vCPUs, summing to 28 min.", "Together these used 79 vCPU-hours."]}}